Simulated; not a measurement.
{"formula": "RbNaPu2Br8", "space_group": "P2/m", "property": "refractive index and optical absorption", "method": {"name": "r²SCAN+rVV10 by independent particles, moved to HSE06's gap, without excitons, local fields, phonons or spin–orbit coupling", "program": "dft", "known_error": "We have no test on magnets, and in our tests on 54 other crystals with direct gaps over 1.2 eV, it missed the refractive index measured below the gap by 3% on average."}, "notes": ["Spin–orbit coupling, which is left out, splits a partly filled f shell, and may change the gap and this spectrum markedly.", "The onsets share the error of HSE06's gap. We have no test on such magnets, and in our tests on four magnetic dioxides of actinides HSE06 missed the measured gap by 0.3 eV on average.", "Coordinates of k are in the reciprocal axes of the conventional cell.", "The remaining notes are on the crystal's structure and ground state.", "A partly filled 5f shell has several states in r²SCAN, and a calculation can end in one that is up to 0.1 eV per atom above the lowest, with another gap and another ranking of the magnetic orders.", "r²SCAN puts the filled 5f levels of plutonium too high and the empty ones too low, so the real gap may be much wider than r²SCAN's, as it was by 1.5 to 2 eV in our tests of three dioxides.", "With spin–orbit coupling a gap in r²SCAN+rVV10 is usually too narrow, so it needn't be nearer the real one than the gap without.", "r²SCAN+rVV10 can choose the wrong magnetic order, or give one to a crystal that really has none."], "caution": "Some of these results are doubtful; see the notes after them.", "structure": {"cell": {"a": 6.85, "b": 8.982, "c": 7.036, "beta": 93.21}, "sites": [["Rb", "1a", 0, 0, 0], ["Na", "1b", 0, 0.5, 0], ["Pu", "2l", 0.5, 0.2571, 0.5], ["Br", "2m", 0.2698, 0, 0.6165], ["Br", "2n", 0.263, 0.5, 0.6417], ["Br", "4o", 0.2697, 0.2766, 0.1583]], "relaxed_in": "r²SCAN+rVV10", "starting_structure": "a calculated one from the Alexandria database"}, "values": {"refractive_index_at_long_wavelengths": 1.72, "electronic_permittivity": 2.95, "refractive_index_at_589_nm": 1.74, "refractive_index_at_589_nm_by_polarisation": {"at 35° from a": 1.69, "along b": 1.76, "at 38° from c": 1.78}, "birefringence_at_long_wavelengths": 0.076, "birefringence_at_589_nm": 0.083, "abbe_number": 39, "onset_of_direct_absorption_at_1_per_μm_eV": 4.93, "onset_above_band_gap_eV": 1.49, "onset_of_direct_absorption_at_10_per_μm_eV": 5.95, "direct_absorption_at_589_nm_per_μm": 0, "efficiency_of_an_ideal_solar_cell_0.5_μm_thick_by_direct_absorption_percent": 0.1}, "ground_state": {"method": "r²SCAN+rVV10", "program": "dft", "energy_above_hull_meV_per_atom": 78, "magnetic_order": "antiferromagnetic", "kind_of_order_is_decided_in_this_method": false}, "notes_on_the_results": {"notes": ["Every transition is moved up by 2.39 eV, which makes the least direct gap 3.46 eV, as in HSE06. That is also its band gap, to within 0.02 eV.", "The transition across r²SCAN+rVV10's least direct gap, at the zone-boundary point k = (0.5, 0, 0), is forbidden or nearly so: its Kane energy 2|p|²/m is under 0.01 eV. The first transition at that point whose mean Kane energy is 1 eV or more lies 2.94 eV higher.", "Direct absorption that is under 1 per μm, but can still matter in a thick piece, begins at the least direct gap of 3.46 eV.", "Some polarisation reaches 1 per μm at 4.11 eV, but from 4.21 to 4.90 eV none does, and only at 5.10 eV do they all. The first polarisation lies at 41° from a and the last along c, 54° apart. In between, the strongest absorption falls back to 0.00 per μm, at 4.34 eV.", "Up to 10 eV, the mean ε₂, smoothed by 0.1 eV, has peaks of 2.6 at 6.5 eV, 3.1 at 8.2 eV and 3.3 at 9.0 eV.", "The shift exceeds the gap that it corrects, so the strength of the absorption near the edge is uncertain. Where that absorption is strong, the index is uncertain too, even at long wavelengths. In a magnet one shift for all transitions is crude, and those within an ion's own shell, which colour many such crystals, are missing. With Pu, spin–orbit coupling could lower the edge by anything from almost nothing to about 1.2 eV, and no value from this spectrum is corrected for that. If p, d or f levels of Pu form a band edge, spin–orbit coupling mixes them, which can brighten a weak or forbidden transition, though not one that parity forbids, and can shrink the spread between polarisations. r²SCAN+rVV10 misplaces the f levels of Pu, so the transitions from or to them are unreliable.", "A weaker band lies below the main absorption, and the onset at 1 per μm may be either's.", "The remaining notes are on the crystal's structure and ground state.", "The ground state's moments on plutonium are the spins alone, without the orbital moments that spin–orbit coupling brings. The real moments on plutonium, and their order, may be quite different, or they may vanish.", "The magnetic order is undecided, since the lowest states are too close to rank with confidence.", "The gap depends on the order: in r²SCAN+rVV10 and on the same k-points, another state, with a net moment of 10.0 μB per formula unit, has a gap that is 0.17 eV narrower."]}, "run_times": {"this_property": ["HSE06 single point with band energies, 2 runs (12 atoms, 20 k-points, bands at 6 k-points, spin-polarised): 7.1 to 16 min each on 16 vCPUs (Intel Xeon).", "PBEsol+U single point, 2 runs (12 atoms, 8 k-points, spin-polarised): 18 to 23 s each on 4 vCPUs (Intel Xeon).", "PBEsol+U search for the lowest filling of the orbitals (12 atoms, 8 k-points, spin-polarised, light settings): 1.9 min on 4 vCPUs (Intel Xeon).", "r²SCAN+rVV10 single point with independent-particle optics, 2 runs (12 atoms, 96 k-points, spin-polarised): 2.5 min (1 k-point for the optics, 45 empty bands) and 13 min (98 empty bands, k·p interpolation between the k-points) on 16 vCPUs (Intel Xeon).", "Together these used 10 vCPU-hours."]}}